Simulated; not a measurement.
{"formula": "BaTiO3", "space_group": "P4mm", "property": "the band gap in LAK, TASK, mTASK or HLE17, semilocal stand-ins for a hybrid", "method": {"name": "a meta-GGA made for gaps, starting from the crystal as relaxed in r²SCAN", "program": "VASP 6.6.1", "settings": {"functional": "LAK"}, "run_in": "LAK", "in_general": "Each meta-GGA is self-consistent on the ground state's structure and magnetic order, without spin–orbit coupling. In our tests against measured gaps, mean errors for s–p semiconductors and wide-gap insulators were: TASK +0.1 and −0.5 eV, mTASK +0.4 and +0.5, LAK −0.2 and −2.4, HLE17 −0.3 and −1.7, and r²SCAN −0.6 and −2.5. All were low for oxides with empty d shells, and TASK averaged −0.7 in oxides and fluorides. VASP gives the levels, and our own scripts find the band edges. Any check in GPAW calls Libxc through a wrapper of our own for LAK and HLE17, and makes some of its PAW files afresh."}, "values": {"band_gap_in_LAK_in_eV": 2.36, "excess_of_the_least_direct_gap_over_the_band_gap_in_LAK_in_eV": 0.49}, "structure": {"cell": {"a": 3.972, "c": 4.113}, "sites": [["Ba", "1a", 0, 0, 0], ["Ti", "1b", 0.5, 0.5, 0.4819], ["O", "1b", 0.5, 0.5, 0.0391], ["O", "2c", 0.5, 0, 0.5221]], "relaxed_in": "r²SCAN", "starting_structure": "a measured one from the Crystallography Open Database"}, "notes_on_the_results": {"notes": ["Band gap in LAK, by VASP, on the structure that r²SCAN gave: 2.36 eV, indirect, from A to Γ. The least direct gap is 2.85 eV, at Γ.", "Band gap in r²SCAN itself, by our DFT code in the ground state: 2.23 eV, indirect, from A to Γ."]}, "run_times": {"this_calculation": ["VASP, LAK ground state and band-edge search (5 atoms, 128 k-points): 71 s on 16 vCPUs (AMD EPYC)."]}}